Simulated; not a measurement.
{"formula": "Ca2Ti2SnO8", "space_group": "C2/m", "property": "refractive index and optical absorption", "method": {"name": "r²SCAN by independent particles, moved to HSE06's gap, without excitons, local fields, phonons or spin–orbit coupling", "program": "dft", "known_error": "In our tests on 54 crystals with direct gaps over 1.2 eV, it missed the refractive index measured below the gap by 3% on average, while Abbe numbers were about a quarter too high, and absorption near the edge was often only half the measured."}, "notes": ["The onsets share the error of HSE06's gap. In our tests on 35 oxides of early transition metals to which it gave over 4 eV, HSE06's gap was always wider than the measured one, mostly an edge of absorption, by 1.0 eV on average.", "Coordinates of k are in the reciprocal axes of the conventional cell.", "The remaining notes are on the crystal's structure and ground state.", "In a wide-gap oxide of Ti, V, Nb, Ta, Mo or W, the gap in r²SCAN is typically 0 to 15% below the measured edge of absorption, by our tests."], "structure": {"cell": {"a": 11.261, "b": 6.097, "c": 5.239, "beta": 111.3}, "sites": [["Ca", "4i", 0.2757, 0, 0.3326], ["Ti", "4g", 0, 0.269, 0], ["Sn", "2c", 0, 0, 0.5], ["O", "4i", 0.1008, 0, 0.9163], ["O", "4i", 0.3989, 0, 0.0527], ["O", "8j", 0.1064, 0.2267, 0.3835]], "relaxed_in": "r²SCAN", "starting_structure": "a calculated one from the Open Quantum Materials Database"}, "values": {"refractive_index_at_long_wavelengths": 1.97, "electronic_permittivity": 3.89, "refractive_index_at_589_nm": 2.02, "refractive_index_at_589_nm_by_polarisation": {"at 4° from a": 1.93, "nearly perpendicular to the ab plane": 2.05, "along b": 2.07}, "birefringence_at_long_wavelengths": 0.122, "birefringence_at_589_nm": 0.138, "abbe_number": 29, "onset_of_direct_absorption_at_1_per_μm_eV": 4.83, "onset_above_band_gap_eV": 0.15, "onset_of_direct_absorption_at_10_per_μm_eV": 4.95, "direct_absorption_at_589_nm_per_μm": 0, "efficiency_of_an_ideal_solar_cell_0.5_μm_thick_by_direct_absorption_percent": 0.0}, "ground_state": {"method": "r²SCAN", "program": "dft", "energy_above_hull_meV_per_atom": 41, "magnetic_order": "none"}, "notes_on_the_results": {"notes": ["Every transition is moved up by 1.24 eV, which makes the least direct gap 4.83 eV, as in HSE06. The band gap in HSE06 is 4.68 eV, and without phonons nothing is absorbed between the two.", "The transition across r²SCAN's least direct gap, at a point near k = (0.12, 0, −0.37), is weak: its Kane energy 2|p|²/m is 0.21 eV, as a mean over polarisations. The first transition at that point whose mean Kane energy is 1 eV or more lies 1.81 eV higher.", "The polarisations' onsets lie close together: their spread, from where one reaches 1 per μm to where all do, is 0.08 eV.", "Up to 12 eV, the mean ε₂, smoothed, has peaks of 4.6 at 5.9 eV, 6.4 at 8.3 eV and 3.9 at 11.0 eV."]}, "run_times": {"this_property": ["HSE06 single point with band energies (13 atoms, 32 k-points, bands at 8 k-points): 19 s on 16 vCPUs (AMD EPYC).", "r²SCAN single point with independent-particle optics, 2 runs (13 atoms, 120 k-points): 17 s (1 k-point for the optics, 43 empty bands) and 3.6 min (58 empty bands) on 4 vCPUs (AMD EPYC).", "Together these used 21 vCPU-minutes."]}}